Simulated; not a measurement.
{"formula": "MgCu2Zn6", "space_group": "Immm", "property": "Bader charges", "method": {"name": "r²SCAN, with Bader's analysis of the density", "program": "our DFT code", "known_error": "In our tests on over 100 crystals, our DFT code's and VASP's mean charges of an element differed by 0.01 e in the median, and by about 0.3 e at most, in perchlorates, where our DFT code's match a calculation with all the electrons."}, "notes": ["Sites are numbered by element in the order of the structure's list, and are given only where an element's atoms differ by 0.05 e or more.", "A Bader charge is not an oxidation state: in a salt it's usually smaller, and in an alloy it also counts how the atoms share the space.", "Our own script averages the atoms' charges, and gives any maximum of the density on a bond between two like atoms of a non-metal or metalloid to those atoms.", "Electrons between the atoms, as in an electride, count as an atom's unless the density has a maximum there."], "values": {"mean_charges_e": {"Mg": 1.56, "Cu": -0.1, "Zn": -0.23}, "charges_of_unlike_sites_e": {"Zn1": -0.35, "Zn2": -0.17}, "mean_basin_volumes_Å3": {"Mg": 5.9, "Cu": 13.7, "Zn": 16.0}}, "structure": {"cell": {"a": 2.803, "b": 7.171, "c": 12.837}, "sites": [["Mg", "2a", 0, 0, 0], ["Cu", "4j", 0.5, 0, 0.3516], ["Zn", "4h", 0, 0.1669, 0.5], ["Zn", "8l", 0, 0.319, 0.3247]], "relaxed_in": "r²SCAN", "starting_structure": "a calculated one from the Alexandria database"}, "ground_state": {"method": "r²SCAN", "program": "our DFT code", "energy_above_hull_meV_per_atom": 107, "magnetic_order": "none"}, "run_times": {"this_property": ["Our DFT code, r²SCAN single point with Bader charges (9 atoms, 768 k-points): 36 s on 4 vCPUs (AMD EPYC)."]}}